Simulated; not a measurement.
{"formula": "Tl2VI4Br2", "space_group": "C2/m", "property": "refractive index and optical absorption", "method": {"name": "r²SCAN+U+rVV10 by independent particles, moved to HSE06's gap, without excitons, local fields, phonons or spin–orbit coupling", "program": "dft", "known_error": "We have no test on magnets, and in our tests on 54 other crystals with direct gaps over 1.2 eV, it missed the refractive index measured below the gap by 3% on average."}, "notes": ["Spin–orbit coupling, which is left out, narrows the band gap by an estimated 0.12 eV, and may move the onsets by as much.", "HSE06 can hold up moments and open a false gap in a compound that is really a metal, as many with one d electron or a mixed valence are.", "The onsets share the error of HSE06's gap. In our tests on 44 magnetic insulators of 3d metals, HSE06 missed the measured gap, mostly an edge of absorption, by 0.7 eV on average, and was usually too wide.", "Coordinates of k are in the reciprocal axes of the conventional cell.", "The remaining notes are on the crystal's structure and ground state.", "In our tests on five chlorides and bromides, the gap in r²SCAN with a U was up to 1.5 eV too narrow.", "With spin–orbit coupling a gap in r²SCAN+U+rVV10 is usually too narrow, so it needn't be nearer the real one than the gap without.", "r²SCAN+U+rVV10 can choose the wrong magnetic order, or give one to a crystal that really has none."], "caution": "Some of these results are doubtful; see the notes after them.", "structure": {"cell": {"a": 12.334, "b": 7.919, "c": 6.246, "beta": 94.46}, "sites": [["Tl", "4i", 0.3538, 0, 0.754], ["V", "2a", 0, 0, 0], ["I", "8j", 0.1081, 0.2501, 0.7899], ["Br", "4i", 0.1408, 0, 0.2835]], "relaxed_in": "r²SCAN+U+rVV10 (U = 1 eV on V)", "starting_structure": "a calculated one from the Alexandria database"}, "values": {"refractive_index_at_long_wavelengths": 2.88, "electronic_permittivity": 8.35, "refractive_index_at_589_nm": 2.0, "refractive_index_at_589_nm_by_polarisation": {"at 44° from c": 1.56, "at 40° from a": 2.1, "along b": 2.33}, "birefringence_at_long_wavelengths": 0.417, "birefringence_at_589_nm": 0.77, "abbe_number": null, "onset_of_direct_absorption_at_1_per_μm_eV": 1.21, "onset_above_band_gap_eV": 0.09, "onset_of_direct_absorption_at_10_per_μm_eV": 1.33, "direct_absorption_at_589_nm_per_μm": 8.5, "efficiency_of_an_ideal_solar_cell_0.5_μm_thick_by_direct_absorption_percent": 29.7}, "ground_state": {"method": "r²SCAN+U+rVV10", "program": "dft", "energy_above_hull_meV_per_atom": 98, "magnetic_order": "ferromagnetic", "kind_of_order_is_decided_in_this_method": false}, "notes_on_the_results": {"notes": ["Every transition is moved up by 0.71 eV, which makes the least direct gap 1.19 eV, as in HSE06. The band gap in HSE06 is 1.12 eV, and without phonons nothing is absorbed between the two.", "The transition across r²SCAN+U+rVV10's least direct gap, at a point near k = (0.06, 0, 0.36), is weak: its Kane energy 2|p|²/m is 0.14 eV, as a mean over polarisations. No transition at that point up to 3.0 eV higher has a mean Kane energy of 1 eV.", "The polarisations' onsets lie close together: their spread, from where one reaches 1 per μm to where all do, is 0.07 eV.", "Up to 8 eV, the mean ε₂, smoothed by 0.1 eV, has peaks of 13 at 1.5 eV, 4.4 at 3.7 eV and 8.3 at 5.6 eV.", "Light of 589 nm lies above the direct gap, so the index there is the real part of a complex one, which we haven't tested and which can change fast with the wavelength. The mean index rises by 0.9075 from 656 to 486 nm, for an Abbe number of 1.1, which doesn't count, since the crystal absorbs at or near those wavelengths.", "The mean indices, the absorption, its onsets and the efficiency are from n and k averaged over the three principal polarisations, whose permittivities are the eigenvalues of the complex tensor. The electronic permittivity is the mean of those eigenvalues in the static limit, and so needn't be the mean index squared. At 589 nm the three polarisations have indices of 1.56, 2.10 and 2.33, and coefficients 4πk/λ of 18, 3.8 and 3.6 per μm. Where the polarisations differ much, a real film or powder can be far from their mean, depending on its grains' size and orientation.", "Sunlight (AM1.5G) offers 43.8 mA/cm² above the band gap of 1.12 eV, of which a film 500 nm thick on a mirror, with no reflection at its front, absorbs 39.1 by direct transitions. With only the radiative loss of a perfect absorber with that gap, a film's efficiency would be 29.7%. That is as uncertain as the absorption near the edge.", "The shift exceeds the gap that it corrects, so the strength of the absorption near the edge is uncertain. Where that absorption is strong, the index is uncertain too, even at long wavelengths. In a magnet one shift for all transitions is crude, and those within an ion's own shell, which colour many such crystals, are missing. If p, d or f levels of Tl and I form a band edge, spin–orbit coupling mixes them, which can brighten a weak or forbidden transition, though not one that parity forbids.", "The remaining notes are on the crystal's structure and ground state.", "The crystal's strongest bonds, judged by their lengths, formed layers before its relaxation, and now form a three-dimensional network.", "The magnetic order is undecided, since the lowest states are too close to rank with confidence."]}, "run_times": {"this_property": ["HSE06 single point with band energies (9 atoms, 36 k-points, bands at 9 k-points, spin-polarised): 71 s on 16 vCPUs (Intel Xeon).", "r²SCAN+U+rVV10 single point with independent-particle optics (9 atoms, 192 k-points, 48-point k-mesh for the optics, 119 bands, k·p interpolation between the k-points, spin-polarised): 51 s on 16 vCPUs (Intel Xeon).", "r²SCAN+U+rVV10 single point with independent-particle optics (9 atoms, 192 k-points, 1 k-point for the optics, 18 empty bands, spin-polarised): 63 s on 16 vCPUs (Intel Xeon).", "Together these used 49 vCPU-minutes."]}}